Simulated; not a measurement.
{"formula": "Na3CoSc3O8", "space_group": "R-3m", "property": "refractive index and optical absorption", "method": {"name": "r²SCAN+U by independent particles, moved to HSE06's gap, without excitons, local fields, phonons or spin–orbit coupling", "program": "dft", "known_error": "We have no test on magnets, and in our tests on 54 other crystals with direct gaps over 1.2 eV, it missed the refractive index measured below the gap by 3% on average."}, "notes": ["In a magnet one shift for all transitions is crude, and those within an ion's own shell, which colour many such crystals, are missing.", "The onsets share the error of HSE06's gap. In our tests on 44 magnetic insulators of 3d metals, HSE06 missed the measured gap, mostly an edge of absorption, by 0.7 eV on average, and was usually too wide.", "The remaining notes are on the crystal's structure and ground state.", "In our tests on oxides, the gap in r²SCAN with a U missed measured ones by 0.5 eV on average, and was about as often too wide as too narrow.", "r²SCAN+U can choose the wrong magnetic order, or give one to a crystal that really has none."], "caution": "Some of these results are doubtful; see the notes after them.", "structure": {"cell": {"a": 6.167, "c": 16.206}, "sites": [["Na", "9d", 0.5, 0, 0.5], ["Co", "3a", 0, 0, 0], ["Sc", "9e", 0.5, 0, 0], ["O", "6c", 0, 0, 0.2661], ["O", "18h", 0.1531, 0.8469, 0.0639]], "relaxed_in": "r²SCAN+U (U = 2.3 eV on Co)", "starting_structure": "a calculated one from the Alexandria database"}, "values": {"refractive_index_at_long_wavelengths": 1.99, "electronic_permittivity": 3.95, "refractive_index_at_589_nm": 2.07, "refractive_index_at_589_nm_by_polarisation": {"across c": 2.15, "along c": 1.91}, "birefringence_at_long_wavelengths": 0.198, "birefringence_at_589_nm": 0.239, "abbe_number": 14, "onset_of_direct_absorption_at_1_per_μm_eV": 3.34, "onset_above_band_gap_eV": 0.31, "onset_of_direct_absorption_at_10_per_μm_eV": 3.57, "direct_absorption_at_589_nm_per_μm": 0, "efficiency_of_an_ideal_solar_cell_0.5_μm_thick_by_direct_absorption_percent": 2.0}, "ground_state": {"method": "r²SCAN+U", "program": "dft", "energy_above_hull_meV_per_atom": 52, "magnetic_order": "antiferromagnetic"}, "notes_on_the_results": {"notes": ["Every transition is moved up by 1.31 eV, which makes the least direct gap 3.09 eV, as in HSE06. The band gap in HSE06 is 3.02 eV, and without phonons nothing is absorbed between the two.", "The transition across r²SCAN+U's least direct gap is forbidden or nearly so: its Kane energy 2|p|²/m is under 0.01 eV. No transition at that point up to 3.0 eV higher has a mean Kane energy of 1 eV.", "Some polarisation reaches 1 per μm at 3.30 eV, and at 3.48 eV all of them do, a spread of 0.18 eV. By axis, it is first reached at 3.32 eV across c and 3.44 eV along c.", "Up to 10 eV, the mean ε₂, smoothed by 0.1 eV, has 6 peaks, of which the lowest in energy and the most prominent are 2.7 at 3.8 eV, 3.1 at 4.8 eV, 3.4 at 6.5 eV and 4.1 at 7.5 eV.", "Sunlight (AM1.5G) offers 1.7 mA/cm² above the band gap of 3.02 eV, of which a film 500 nm thick on a mirror, with no reflection at its front, absorbs 0.8 by direct transitions. With only the radiative loss of a perfect absorber with that gap, a film's efficiency would be 2.0%.", "The order of its spins splits polarisations that the given structure makes alike, so the spread of the onsets is unsure, and the birefringence may owe something to that order."]}, "run_times": {"this_property": ["HSE06 single point with band energies (30 atoms, 24 k-points, bands at 5 k-points, spin-polarised): 3.7 min on 16 vCPUs (Intel Xeon).", "r²SCAN+U single point with independent-particle optics (30 atoms, 108 k-points, 246 bands, k·p interpolation between the k-points, spin-polarised): 3.1 min on 16 vCPUs (Intel Xeon).", "r²SCAN+U single point with independent-particle optics (30 atoms, 108 k-points, 1 k-point for the optics, 81 empty bands, spin-polarised): 1.9 min on 16 vCPUs (Intel Xeon).", "Together these used 2.3 vCPU-hours."]}}